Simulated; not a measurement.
{"formula": "Zr2SnC", "space_group": "P6_3/mmc", "property": "the elastic constants, and the bulk, shear and Young's moduli", "method": {"name": "small strains, starting from the crystal as relaxed in MS2", "program": "VASP 6.6.1", "run_in": "MS2", "as_run": ["VASP strained the relaxed crystal, in MS2."], "in_general": "The cell is strained slightly along each independent direction, its atoms are relaxed, and the elastic constants are read from the stresses, in the ground state's own method and magnetic order. The moduli are Hill's means for a dense polycrystal at 0 K. They say how a perfect crystal gives at first, and nothing of when it yields or breaks. Our DFT code, VASP or ABINIT gives the forces and stresses, and our own scripts fit the constants to them. Outside our DFT code they also relax the atoms, and they correct VASP's stress for its cutoff."}, "notes": ["VASP strained the relaxed crystal, in MS2."], "structure": {"cell": {"a": 3.364, "c": 14.66}, "sites": [["Zr", "4f", "1/3", "2/3", 0.585], ["Sn", "2c", "1/3", "2/3", 0.25], ["C", "2a", 0, 0, 0]], "relaxed_in": "MS2", "starting_structure": "a calculated one from the Materials Project"}, "values": {"bulk_modulus_in_GPa": 136, "shear_modulus_in_GPa": 88, "Young's_modulus_in_GPa": 217}, "notes_on_the_results": {"notes": ["Elastic constants in GPa (atoms relaxed under strains of about 2%, x along a and y in the plane of a and b): C₁₁ = 241, C₁₂ = 65.0, C₁₃ = 92.1, C₃₃ = 242, C₄₄ = 98.5.", "A polycrystal, by Hill's mean: bulk modulus 136 GPa, shear modulus 88.0 GPa, Young's modulus 217 GPa, Poisson's ratio 0.23."]}, "run_times": {"this_calculation": ["The learned potential PET-OMat, finite-difference Hessian to precondition DFT's relaxation, 4 runs (8 atoms): 10 to 13 s each on 4 vCPUs (AMD EPYC), summing to 47 s.", "VASP, MS2 relaxation in a fixed cell for the elastic constants, 2 runs (8 atoms, 2,000 k-points, 3 steps): 14 to 16 min each on 16 vCPUs (AMD EPYC).", "VASP, MS2 relaxation in a fixed cell for the elastic constants, 2 runs (8 atoms, 2,000 k-points, 3 steps): 34 min each on 32 vCPUs (AMD EPYC).", "Together these used 44 vCPU-hours."]}}